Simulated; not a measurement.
{"formula": "Sr12Mn6O23", "space_group": "P-1", "property": "orbital make-up of the electronic states", "method": {"name": "r²SCAN+U (U = 1.7 eV on Mn), with Löwdin's projections of the states", "program": "our DFT code", "known_error": "In our tests on eleven compounds of Cr to Ni, VASP's U, which acts on other orbitals than our DFT code's, gave the d states 1 to 9 points more of the valence edge, in one made the lowest empty state another band's, and moved the d states' centre up by up to 0.4 eV and the anion's p down by up to 0.6 in the five where those were compared, while another choice of orbitals often changes a share by 10 to 60% of itself."}, "notes": ["Our DFT code projects the states on free atoms' orbitals, made orthogonal by Löwdin's method, and our own script averages over energy, so counts and shares are approximate.", "A shell's centre is the mean energy of the middle 80% of its filled states, over all its element's atoms, and its marks are the means around their 10% and 90% points. Its count includes its share of the bonds, so a formally empty shell has one too.", "What a shell has below the lowest energy that is counted, as in the 2s bands of N, O and F, is left out, so its count can be short.", "Energies are from the valence-band top, and states are counted down to −12 eV. A shell may have gaps between its marks, so its centre is a mean and needn't be a level. Weight in a distant band can pull a mark far out, and the centre too.", "The U lowers the filled states of the shell that it acts on and raises the empty ones, so these figures depend on its size.", "The shares of the highest filled and the lowest empty state are means over any states that are degenerate with them. Those within 0.3 eV can differ, since a flatter band nearby can outweigh that state.", "The rest of the states lies in shells that aren't named, such as most elements' outer s, or in no orbital, as between the atoms. Most metals' empty p shells aren't projected on, so their neighbours' counts and shares take in part of that weight.", "The empty d shell of Sr is projected on for the shares, and not for the counts.", "The d shell of Sr is wide enough to take in part of the neighbours' states, so its weight in the filled states can be too high.", "The remaining notes are on the crystal's structure and ground state.", "In our tests on oxides, the gap in r²SCAN with a U missed measured ones by 0.5 eV on average, and was about as often too wide as too narrow.", "r²SCAN+U can choose the wrong magnetic order, or give one to a crystal that really has none."], "caution": "The crystal's structure or ground state is in some doubt; see the notes after the results.", "values": {"filled_shells": {"Mn 3d": {"electrons_per_atom": 4.8, "centre_eV": -3.87, "lower_mark_eV": -5.5, "upper_mark_eV": -1.0}, "O 2p": {"electrons_per_atom": 5.2, "centre_eV": -2.17, "lower_mark_eV": -4.7, "upper_mark_eV": -0.7}}, "shares_within_0.3_eV_of_the_valence_band_top_percent": {"O 2p": 55, "Mn 3d": 37, "Sr 4d": 2, "the rest": 6}, "shares_within_0.3_eV_of_the_conduction_band_bottom_percent": {"Mn 3d": 69, "O 2p": 19, "Sr 4d": 2, "the rest": 10}, "shares_of_the_highest_filled_state_percent": {"O 2p": 56, "Mn 3d": 36, "Sr 4d": 2, "the rest": 6}, "shares_of_the_lowest_empty_state_percent": {"Mn 3d": 73, "O 2p": 14, "Sr 4d": 2, "the rest": 11}, "other_spins_edge_below_the_valence_band_top_eV": 0.06, "other_spins_edge_above_the_conduction_band_bottom_eV": 0.61, "top_and_bottom_have_opposite_spins": true}, "structure": {"cell": {"a": 8.5, "b": 8.676, "c": 8.683, "alpha": 76.73, "beta": 84.37, "gamma": 60.71}, "sites": [["Sr", "2i", 0.0987, 0.5831, 0.1308], ["Sr", "2i", 0.0938, 0.0806, 0.6323], ["Sr", "2i", 0.2264, 0.5873, 0.7112], ["Sr", "2i", 0.2392, 0.0813, 0.2018], ["Sr", "2i", 0.4258, 0.2404, 0.4621], ["Sr", "2i", 0.4277, 0.7502, 0.963], ["Mn", "1a", 0, 0, 0], ["Mn", "1g", 0, 0.5, 0.5], ["Mn", "2i", 0.3355, 0.6653, 0.3341], ["Mn", "2i", 0.3307, 0.1685, 0.8328], ["O", "1d", 0.5, 0, 0], ["O", "2i", 0.1021, 0.8174, 0.8707], ["O", "2i", 0.1047, 0.3162, 0.3711], ["O", "2i", 0.1545, 0.3302, 0.6714], ["O", "2i", 0.1618, 0.8367, 0.1629], ["O", "2i", 0.1702, 0.0802, 0.9176], ["O", "2i", 0.1808, 0.5688, 0.4302], ["O", "2i", 0.2284, 0.3476, 0.9645], ["O", "2i", 0.2442, 0.8332, 0.4746], ["O", "2i", 0.4358, 0.9874, 0.7039], ["O", "2i", 0.45, 0.4735, 0.2172], ["O", "2i", 0.4873, 0.2607, 0.7406]], "relaxed_in": "r²SCAN+U (U = 1.7 eV on Mn)", "starting_structure": "a calculated one from the Materials Project"}, "ground_state": {"method": "r²SCAN+U", "program": "our DFT code", "energy_above_hull_meV_per_atom": 6, "magnetic_order": "ferrimagnetic", "kind_of_order_is_decided_in_this_method": false}, "notes_on_the_results": {"notes": ["The remaining notes are on the crystal's structure and ground state.", "The magnetic order is undecided, since the runs disagree on how the lowest states rank.", "The electrons with a U may settle in several states, and this is the lowest that a search found in this cell."]}, "run_times": {"this_property": ["Our DFT code, r²SCAN+U single point with density of states, 2 runs (41 atoms, 4×4×4 k-mesh, 448-point k-mesh for the density of states, spin-polarised): 20 to 21 min each on 16 vCPUs (AMD EPYC).", "Of these, the runs added for the analysis of the shells (methods run: r²SCAN+U) used 5.5 vCPU-hours.", "Of these, the runs added for the analysis of the band edges (methods run: r²SCAN+U) used 5.2 vCPU-hours.", "A calculation may also rest on runs that weren't added for it."]}}